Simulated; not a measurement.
{"material": "amorphous B₄₄Si₃₉Ca₁₇ oxide", "nominal_atomic_percent": {"B": 16.86, "Ca": 6.51, "O": 61.69, "Si": 14.94}, "how_its_cells_were_made": "The learned potential PET-MAD-S 1.6 cooled 6 melts of about 100 atoms (starting temperature 3700 to 4500 K) at 100 to 120 K/ps, with its pressure corrected to DFT's, to 45% of their starting temperature, and then to 300 K in a few ps. VASP, in r²SCAN+rVV10 without spin, then relaxed each glass's atoms and volume at 0 K. Springs kept the hot anions from pairing. So fast a quench leaves more disorder than a real glass has, and the composition may really crystallise or unmix.", "caution": "Some of these results are doubtful; see the notes after them.", "cell": "Number 4 of 6. One cell's values scatter about the glass's.", "atoms_in_the_cell": {"B": 18, "Ca": 6, "O": 63, "Si": 15}, "structure": {"method": "A learned potential's quench, last relaxed in r²SCAN+rVV10 by our DFT code.", "cubic_cell_side_angstrom": 10.992, "positions_angstrom": {"B": [[3.64, 5.63, 0.89], [9.73, 5.56, 5.01], [1.53, 6.26, 1.95], [10.44, 0.79, 7.89], [10.65, 0.58, 4.73], [7.12, 2.59, 0.09], [2.48, 1.36, 2.87], [6.6, 9.52, 9.78], [1.46, 8.93, 10.16], [6.24, 5.1, 3.53], [8.48, 8.41, 8.63], [6.38, 0.04, 2.47], [0.83, 10.47, 2.66], [7.34, 6.57, 1.73], [1.36, 8.02, 6.01], [6.09, 10.97, 6.03], [1.76, 4.62, 6.63], [8.6, 10.37, 5.56]], "Ca": [[8.98, 9.12, 2.81], [1.99, 1.95, 8.64], [2.9, 4.35, 3.79], [7.06, 1.13, 8.42], [1.19, 2.94, 1.01], [4.04, 0.19, 0.13]], "O": [[1.64, 10.22, 10.71], [3.54, 0.29, 8.99], [0.67, 3.87, 3.18], [5.85, 2.59, 10.55], [3.25, 0.58, 6.49], [7.27, 5.46, 2.73], [2.41, 8.3, 5.2], [0.17, 2.36, 9.97], [2.11, 6.79, 3.06], [9.61, 0.28, 5.59], [9.91, 6.08, 3.75], [8.28, 7.22, 9.26], [9.84, 2.05, 1.03], [1.45, 0.72, 2.16], [9.4, 8.52, 7.61], [2.31, 5.35, 1.21], [2.94, 2.54, 2.46], [6.12, 5.83, 8.95], [4.21, 2.77, 5.21], [5.0, 5.79, 3.37], [8.73, 9.02, 5.16], [9.53, 4.56, 1.44], [7.38, 2.92, 1.38], [2.93, 0.71, 3.99], [8.74, 7.09, 1.73], [6.49, 7.68, 2.22], [4.3, 3.93, 8.91], [5.12, 4.86, 6.62], [0.27, 6.52, 1.56], [6.33, 4.12, 4.46], [4.17, 8.36, 3.32], [10.78, 9.98, 1.67], [10.1, 4.3, 5.34], [0.1, 8.15, 5.52], [1.59, 3.89, 7.64], [0.59, 0.36, 7.65], [4.43, 4.67, 0.41], [0.12, 8.63, 10.29], [6.07, 8.28, 10.11], [0.02, 10.61, 3.87], [7.43, 10.78, 6.04], [1.98, 5.29, 5.59], [1.81, 9.41, 2.77], [6.08, 10.68, 10.12], [1.53, 7.67, 7.32], [5.24, 0.3, 2.01], [7.75, 9.53, 8.94], [3.16, 2.4, 10.68], [9.88, 0.04, 10.46], [7.55, 10.75, 2.86], [8.13, 2.2, 10.21], [9.37, 1.31, 8.35], [2.46, 8.16, 9.7], [5.37, 0.35, 4.95], [5.55, 10.74, 7.27], [6.38, 2.48, 6.73], [9.19, 6.42, 5.95], [3.73, 9.03, 7.55], [9.17, 2.85, 3.43], [0.17, 1.85, 4.82], [7.0, 6.12, 0.41], [4.13, 6.88, 1.17], [3.7, 6.42, 8.19]], "Si": [[2.57, 8.3, 3.6], [4.98, 7.23, 2.52], [10.59, 3.24, 4.18], [9.76, 1.7, 10.35], [3.95, 10.63, 7.64], [6.85, 6.84, 9.98], [8.94, 3.1, 1.86], [2.9, 7.8, 8.17], [9.85, 5.98, 2.14], [4.83, 5.27, 8.15], [5.62, 3.51, 5.82], [10.99, 10.08, 0.09], [9.6, 7.97, 6.12], [3.94, 1.14, 5.13], [4.4, 3.36, 10.43]]}}, "density": {"method": "The volume that VASP's r²SCAN+rVV10 gave after the learned potential's quench.", "known_error": "It was 4% from the measured density (root mean square) in 45 oxide glasses and dense films.", "g_per_cm3": 2.33}, "thermal_conductivity": {"method": "Calculated by the harmonic theory of Allen and Feldman, in r²SCAN+rVV10 without spin, by our plane-wave PAW DFT code. That relaxed the cell's atoms again at its volume, to 0.003 eV/Å, and found its force constants by perturbation theory, at 500 eV and Γ. They were interpolated to 4×4×4 wavevectors, with the long-ranged forces of the Born charges. A mode's diffusivity sums its couplings to the others by the heat flux, and we gave that sum's delta function a Gaussian's standard deviation of 1.6 meV, which is four spacings of the lower half of the modes. The modes have Bose–Einstein statistics, and the structure is frozen at every temperature. Anharmonicity, the long free paths of sound waves, any electrons' heat and a film's interfaces are left out.", "known_error": "It usually reads low, and it failed its check on films. For about 55 bulk oxide glasses at room temperature, it gave a median 0.8 of the measured value, and 0.65 to 1.1 for eight in ten. About a quarter of those were measured as diffusivities, which we multiplied by our own heat capacities. For 19 oxide and nitride films the median was 0.8 too, but that range was 0.5 to 1.6, and it predicted the changes between one laboratory's films no better than assuming none. In–Zn and In–Ga–Zn oxides read 0.45 to 0.75, and no oxide of Hf or Zr could be checked. Other temperatures are nearly unchecked, and the cold values can be much lower still, as Si₃N₄'s was at 100 K.", "at_300_k_w_per_m_k": 0.701, "along_x_y_and_z_at_300_k_w_per_m_k": [0.757, 0.671, 0.676], "by_temperature_w_per_m_k": {"100 K": 0.371, "150 K": 0.496, "200 K": 0.585, "250 K": 0.651, "300 K": 0.701, "400 K": 0.773, "500 K": 0.82, "600 K": 0.851}}, "dielectric_response": {"method": "Perturbation theory in r²SCAN+rVV10 by our DFT code, on a shifted 2×2×2 mesh, with the ions' part from the harmonic modes at Γ. One soft mode can dominate that part in a cell.", "known_error": "These weren't themselves checked against measurements. In 356 oxide cells both constants were a median 2% above those of a method in VASP, whose static constant erred by about 25% against measured oxides. That one was 1.6 to 1.8 times too high for five of nine films with much La or Zr, and only 0.4 to 0.6 of the four highest measured constants, those of Nb₂O₅, SrTa₂O₆, LaLuO₃ and a bismuth borate.", "electronic_dielectric_constant": 2.35, "static_dielectric_constant": 5.25, "mean_born_charges_e": {"B": 2.13, "Ca": 2.37, "O": -1.6, "Si": 3.22}}, "notes_on_the_results": {"caution": ["In this cell, as last relaxed in r²SCAN+rVV10 by our DFT code, boron has only two neighbours within 2 Å at 3 of 18 sites. The learned potential's fast quench often leaves such atoms, which a real glass needn't have. In r²SCAN+rVV10, cells with them typically have a harmonic mode at 1,800 to 2,100 cm⁻¹, which cells without them lack."]}, "run_times": ["r²SCAN+rVV10 relaxation, perturbation theory with a field and Allen–Feldman sums in our DFT code (102 atoms): 418 s on 16 vCPUs (AMD EPYC)."]}